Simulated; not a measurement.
{"material": "amorphous Ge₀.₇Si₀.₃O₂ on monolayer WS₂", "family": "amorphous insulators on monolayer channels", "design": {"channel": "WS2", "host": "Ge", "guest": "Si", "share": 0.3, "nitrogen": 0}, "what": "one cell of amorphous Ge₀.₇Si₀.₃O₂", "formula": "Ge26O74Si11", "method": "Quenched from the melt with the learned potential PET-MAD, which also gave the vibrations, and relaxed with its cell in r²SCAN (our DFT code). The gap with vibrations is from one snapshot, so its difference from the gap at rest is noisy. A gap is at Γ. It passes over one filled level for every 20 anions, and up to as many empty ones that are spread over fewer than ten atoms. The optical permittivity is from r²SCAN in VASP.", "check_against_measurements": {"summary": "This method failed its check, against 20 barriers for holes by photoemission on MoS₂ and WS₂ of one or more layers. A change of insulator was 1.31 eV off (root mean square), where 0.5 was allowed and predicting no change gives 1.28. The values were 1.0 eV off, and the worst, one each of TiO₂ and ZnO, 2.5 eV. Three changes of channel on silica were 0.95 eV off, against 0.57. Six conduction edges by internal photoemission were from 0.4 eV too low to 1.4 eV too high. These figures are from before hydrogen was tethered to the anions in the melt. The channel's gap, which the barrier for electrons subtracts, is unchecked, as are the density, the permittivity and the bonds.", "properties": {}}, "caveats": ["By our own rule, a cell is partly crystallised if its cations' strongest Bragg peak is over half a perfect crystal's. Glassy ones have 0.15 to 0.4 of it, and some lie between.", "The hybrid's gaps of these glasses can miss those of real films by about 2 eV either way. Silica's is 9.9 eV against a measured 8.9 (Afanas'ev and Stesmans, 2000)."], "quench_ps": 13.8, "partly_crystallised": false, "density_g_cm3": 3.167, "optical_permittivity_zz": 2.358, "gap_ev": {"r2scan": 3.927, "hse06": 5.146, "dielectric_dependent_pbe0": 7.78, "dielectric_dependent_pbe0_with_vibrations": 7.212}, "cations": {"Ge": {"anions_around": 4.077, "median_bond_angstrom": 1.748}, "Si": {"anions_around": 4.0, "median_bond_angstrom": 1.625}}, "largest_force_left_ev_angstrom": 0.045, "structure_from_learned_potential": {"lattice_angstrom": [[12.194, 0.0, 0.0], [0.0, 12.194, 0.0], [0.0, 0.0, 12.194]], "sites_fractional": [["Si", 0.8068, 0.7915, 0.5916], ["O", 0.509, 0.0767, 0.3544], ["O", 0.4841, 0.6243, 0.8778], ["Ge", 0.004, 0.611, 0.0929], ["Ge", 0.1635, 0.2834, 0.6028], ["Si", 0.2285, 0.5358, 0.7538], ["O", 0.2775, 0.5242, 0.2387], ["Ge", 0.9855, 0.8556, 0.1772], ["Ge", 0.207, 0.7795, 0.7302], ["O", 0.1178, 0.9977, 0.3872], ["Ge", 0.9342, 0.5021, 0.3463], ["O", 0.4264, 0.0898, 0.1628], ["O", 0.168, 0.7649, 0.5907], ["Ge", 0.4871, 0.2757, 0.9046], ["Ge", 0.7144, 0.1993, 0.5608], ["Ge", 0.6174, 0.661, 0.622], ["O", 0.1229, 0.8947, 0.1978], ["O", 0.3266, 0.8585, 0.7282], ["Ge", 0.4543, 0.7631, 0.1913], ["O", 0.5374, 0.4094, 0.8613], ["O", 0.7237, 0.5272, 0.8822], ["O", 0.93, 0.7934, 0.6385], ["O", 0.8861, 0.618, 0.4139], ["Ge", 0.2197, 0.3081, 0.8544], ["O", 0.3119, 0.736, 0.1829], ["O", 0.383, 0.3301, 0.1275], ["Ge", 0.999, 0.8999, 0.7011], ["O", 0.9565, 0.5377, 0.2076], ["O", 0.9673, 0.751, 0.0792], ["O", 0.6205, 0.2817, 0.3102], ["O", 0.3553, 0.5771, 0.0449], ["O", 0.6685, 0.333, 0.5238], ["O", 0.7221, 0.8853, 0.6309], ["O", 0.6235, 0.4984, 0.3654], ["Si", 0.4791, 0.6134, 0.0101], ["Si", 0.4365, 0.0049, 0.2669], ["O", 0.2359, 0.3803, 0.5246], ["O", 0.1443, 0.1769, 0.5135], ["O", 0.2301, 0.6592, 0.8037], ["O", 0.1949, 0.7993, 0.3765], ["Ge", 0.694, 0.3786, 0.3896], ["O", 0.5806, 0.6897, 0.4872], ["O", 0.5709, 0.535, 0.6693], ["O", 0.5907, 0.2881, 0.0141], ["Si", 0.2423, 0.7364, 0.4821], ["Ge", 0.1544, 0.0365, 0.5194], ["O", 0.9079, 0.9756, 0.1621], ["O", 0.5607, 0.7643, 0.7034], ["O", 0.7067, 0.1284, 0.4309], ["O", 0.0571, 0.994, 0.6126], ["Ge", 0.8995, 0.0894, 0.8351], ["O", 0.3471, 0.286, 0.9192], ["O", 0.147, 0.6191, 0.0921], ["Ge", 0.6663, 0.1536, 0.0677], ["O", 0.5069, 0.7328, 0.0616], ["O", 0.8935, 0.3967, 0.7986], ["Si", 0.6003, 0.8918, 0.6828], ["O", 0.2413, 0.607, 0.4553], ["O", 0.2292, 0.2458, 0.7257], ["O", 0.9344, 0.7908, 0.2925], ["O", 0.5217, 0.187, 0.8027], ["O", 0.1488, 0.5421, 0.6477], ["O", 0.2909, 0.004, 0.5488], ["Ge", 0.9223, 0.0958, 0.0852], ["O", 0.6052, 0.9577, 0.7964], ["O", 0.3642, 0.7838, 0.509], ["O", 0.0156, 0.1939, 0.1296], ["O", 0.8474, 0.2363, 0.6035], ["O", 0.5655, 0.5218, 0.0568], ["Ge", 0.6377, 0.0968, 0.8099], ["Ge", 0.6505, 0.4385, 0.978], ["Ge", 0.3379, 0.1986, 0.174], ["Si", 0.6228, 0.148, 0.3277], ["O", 0.8353, 0.3968, 0.356], ["O", 0.8913, 0.966, 0.7658], ["Ge", 0.8531, 0.4672, 0.9164], ["Si", 0.8399, 0.7317, 0.3612], ["O", 0.0561, 0.4685, 0.4155], ["Ge", 0.9299, 0.2948, 0.704], ["O", 0.771, 0.1517, 0.8397], ["Ge", 0.3743, 0.8983, 0.5973], ["O", 0.9874, 0.184, 0.7743], ["O", 0.1511, 0.3626, 0.1321], ["O", 0.7597, 0.6708, 0.6267], ["Ge", 0.484, 0.5222, 0.7798], ["O", 0.6496, 0.1055, 0.2027], ["O", 0.0395, 0.3505, 0.631], ["Ge", 0.2726, 0.3867, 0.2082], ["O", 0.8104, 0.8108, 0.4612], ["O", 0.0975, 0.8475, 0.7913], ["O", 0.6529, 0.1178, 0.6572], ["O", 0.6109, 0.0757, 0.966], ["O", 0.497, 0.8926, 0.2303], ["O", 0.2239, 0.1546, 0.1001], ["O", 0.8063, 0.1769, 0.0713], ["Si", 0.2693, 0.6163, 0.1395], ["O", 0.4971, 0.6615, 0.2804], ["O", 0.1204, 0.2585, 0.9436], ["O", 0.2829, 0.2674, 0.2944], ["Ge", 0.1612, 0.5015, 0.509], ["Si", 0.1894, 0.915, 0.3118], ["Ge", 0.6132, 0.639, 0.3581], ["O", 0.9627, 0.0496, 0.9566], ["O", 0.7825, 0.3922, 0.0224], ["O", 0.508, 0.9432, 0.5999], ["O", 0.3549, 0.4966, 0.7259], ["O", 0.3114, 0.9702, 0.2992], ["O", 0.7266, 0.7024, 0.2952], ["O", 0.1854, 0.4471, 0.843], ["O", 0.9607, 0.5449, 0.9717], ["Si", 0.1263, 0.2427, 0.0764]]}, "structure_after_r2scan": {"lattice_angstrom": [[12.119, -0.263, -0.223], [-0.263, 12.216, 0.296], [-0.223, 0.296, 11.991]], "sites_fractional": [["Si", 0.8145, 0.794, 0.591], ["O", 0.5122, 0.0661, 0.3532], ["O", 0.485, 0.6196, 0.8749], ["Ge", 0.9984, 0.6161, 0.0859], ["Ge", 0.1633, 0.2837, 0.6069], ["Si", 0.2276, 0.5331, 0.7591], ["O", 0.2743, 0.5332, 0.2404], ["Ge", 0.9782, 0.8534, 0.1743], ["Ge", 0.215, 0.7775, 0.7329], ["O", 0.1253, 0.0047, 0.3838], ["Ge", 0.9246, 0.502, 0.3432], ["O", 0.435, 0.112, 0.1585], ["O", 0.1713, 0.7692, 0.5906], ["Ge", 0.486, 0.2592, 0.9042], ["Ge", 0.7113, 0.2016, 0.5604], ["Ge", 0.6253, 0.656, 0.6233], ["O", 0.1137, 0.9079, 0.1909], ["O", 0.3393, 0.8555, 0.7283], ["Ge", 0.4535, 0.771, 0.177], ["O", 0.525, 0.4024, 0.8667], ["O", 0.7144, 0.5261, 0.8748], ["O", 0.9404, 0.8031, 0.6362], ["O", 0.8702, 0.6073, 0.4149], ["Ge", 0.2191, 0.2971, 0.8693], ["O", 0.3096, 0.7444, 0.1646], ["O", 0.3666, 0.3503, 0.1153], ["Ge", 0.0123, 0.9055, 0.7056], ["O", 0.9466, 0.5422, 0.2027], ["O", 0.9635, 0.7553, 0.0718], ["O", 0.6111, 0.2756, 0.3004], ["O", 0.3534, 0.5798, 0.0439], ["O", 0.661, 0.3322, 0.5171], ["O", 0.7324, 0.8861, 0.627], ["O", 0.6123, 0.495, 0.342], ["Si", 0.4801, 0.6111, 0.0099], ["Si", 0.4373, 0.0096, 0.254], ["O", 0.2336, 0.3902, 0.5317], ["O", 0.1587, 0.1846, 0.5102], ["O", 0.234, 0.6543, 0.8096], ["O", 0.1906, 0.8049, 0.3705], ["Ge", 0.6824, 0.3775, 0.3782], ["O", 0.5889, 0.6766, 0.4833], ["O", 0.5713, 0.5294, 0.6715], ["O", 0.5859, 0.2772, 0.0209], ["Si", 0.2404, 0.7421, 0.4806], ["Ge", 0.1669, 0.044, 0.5168], ["O", 0.8901, 0.9639, 0.1687], ["O", 0.5694, 0.758, 0.698], ["O", 0.7113, 0.1322, 0.4327], ["O", 0.0732, 0.005, 0.618], ["Ge", 0.9041, 0.0848, 0.8416], ["O", 0.3465, 0.2498, 0.9267], ["O", 0.1421, 0.6199, 0.0819], ["Ge", 0.6642, 0.1489, 0.0676], ["O", 0.5144, 0.7309, 0.0564], ["O", 0.8876, 0.4019, 0.7936], ["Si", 0.6112, 0.8875, 0.6795], ["O", 0.2345, 0.6134, 0.4586], ["O", 0.2226, 0.2423, 0.7372], ["O", 0.9406, 0.7762, 0.2928], ["O", 0.5276, 0.1869, 0.7968], ["O", 0.1398, 0.5423, 0.6542], ["O", 0.3036, 0.0103, 0.5454], ["Ge", 0.9148, 0.089, 0.0945], ["O", 0.6144, 0.9474, 0.7963], ["O", 0.3657, 0.7898, 0.5052], ["O", 0.0108, 0.1818, 0.1502], ["O", 0.8451, 0.24, 0.6063], ["O", 0.5657, 0.5181, 0.0591], ["Ge", 0.6363, 0.0895, 0.8095], ["Ge", 0.6433, 0.437, 0.9785], ["Ge", 0.3481, 0.2167, 0.1807], ["Si", 0.6245, 0.1434, 0.3265], ["O", 0.8243, 0.3935, 0.3465], ["O", 0.9071, 0.9655, 0.7705], ["Ge", 0.8449, 0.4689, 0.9092], ["Si", 0.8368, 0.7262, 0.3597], ["O", 0.0479, 0.4724, 0.4161], ["Ge", 0.9287, 0.2989, 0.7088], ["O", 0.7743, 0.1397, 0.839], ["Ge", 0.3822, 0.9004, 0.5939], ["O", 0.9886, 0.1921, 0.7882], ["O", 0.1417, 0.357, 0.1604], ["O", 0.7684, 0.6724, 0.6356], ["Ge", 0.4808, 0.5192, 0.7787], ["O", 0.6591, 0.0994, 0.2068], ["O", 0.0397, 0.3481, 0.6294], ["Ge", 0.2739, 0.3955, 0.217], ["O", 0.8128, 0.806, 0.4568], ["O", 0.1117, 0.8452, 0.7953], ["O", 0.6478, 0.1151, 0.6558], ["O", 0.6056, 0.0694, 0.9659], ["O", 0.4923, 0.9051, 0.2039], ["O", 0.2214, 0.1571, 0.1371], ["O", 0.8059, 0.1742, 0.0649], ["Si", 0.2664, 0.6214, 0.132], ["O", 0.4883, 0.6744, 0.2811], ["O", 0.1212, 0.2557, 0.9663], ["O", 0.3169, 0.2827, 0.3076], ["Ge", 0.1533, 0.5051, 0.5148], ["Si", 0.1874, 0.9238, 0.3054], ["Ge", 0.609, 0.6359, 0.3498], ["O", 0.9629, 0.0445, 0.9704], ["O", 0.7769, 0.3904, 0.0203], ["O", 0.5193, 0.9413, 0.593], ["O", 0.3501, 0.5012, 0.719], ["O", 0.3123, 0.974, 0.2865], ["O", 0.7223, 0.7053, 0.2862], ["O", 0.1969, 0.4383, 0.8538], ["O", 0.9517, 0.5538, 0.9627], ["Si", 0.1225, 0.2388, 0.1025]]}, "run_times": ["r²SCAN and HSE06 on the channel in our DFT code, 2 runs (3 to 12 atoms): 22 to 28 s each on 16 vCPUs (AMD EPYC, Intel Xeon).", "melt, quench and vibrations of the glass with PET-MAD, 6 runs (111 atoms): 1,515 to 1,641 s each on 4 vCPUs (AMD EPYC).", "r²SCAN relaxation of the glass in our DFT code, 6 runs (111 atoms): 100 to 684 s each on 16 vCPUs (AMD EPYC).", "levels of the glass in our DFT code, once with HSE06 and twice with dielectric-dependent PBE0, 6 runs (111 atoms): 326 to 715 s each on 16 vCPUs (AMD EPYC, Intel Xeon).", "melt and quench of the film with PET-MAD, 16 runs (141 atoms): 900 to 4,262 s each on 4 vCPUs (AMD EPYC, Intel Xeon).", "relaxation of the sheet on the film with PET-MAD and D3, 16 runs (177 atoms): 357 to 1,102 s each on 4 vCPUs (AMD EPYC, Intel Xeon).", "r²SCAN+rVV10 relaxation of the stack in our DFT code, 16 runs (177 atoms): 71 to 198 s each on 16 vCPUs (AMD EPYC, Intel Xeon)."]}